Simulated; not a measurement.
{"formula": "Mg2Ti4O9", "space_group": "P-3c1", "property": "band gap and magnetic moments under pressure", "method": {"name": "r²SCAN+U (U = 1.4 eV on Ti), from cells of slightly less and more volume with the shape and atoms relaxed, at 0 K", "program": "dft", "known_error": "In our tests of r²SCAN on nine mostly stiff crystals without moments, the gap's dE/d ln V was on average 1.0 eV from the measured one and its dE/dP 7 meV per GPa, though a soft crystal's error per GPa can be many times that, and those tests say nothing of a magnet's slopes."}, "notes": ["The remaining notes are on the crystal's structure and ground state.", "r²SCAN+U can choose the wrong magnetic order, or give one to a crystal that really has none.", "A U can give moments to a compound with one d electron that really has none, as it does the metal SrVO₃, and VO₂, whose ions really pair."], "caution": "Some of these results are doubtful; see the notes after them.", "values": {"gap_slope_with_pressure_meV_per_GPa": 5.2, "gap_slope_with_log_volume_eV": -1.0, "least_direct_gap_slope_with_log_volume_eV": -0.4, "log_moment_slope_with_log_volume": 0.23, "hydrostatic_bulk_modulus_GPa": 193}, "structure": {"cell": {"a": 5.116, "c": 13.633}, "sites": [["Mg", "4c", 0, 0, 0.1476], ["Ti", "4d", "1/3", "2/3", 0.016], ["Ti", "4d", "1/3", "2/3", 0.3143], ["O", "6f", 0.3173, 0, 0.25], ["O", "12g", 0.0198, 0.3667, 0.9184]], "relaxed_in": "r²SCAN+U (U = 1.4 eV on Ti)", "starting_structure": "a calculated one from the Alexandria database"}, "ground_state": {"method": "r²SCAN+U", "program": "dft", "energy_above_hull_meV_per_atom": 25, "band_gap_eV": 0.4, "magnetic_order": "ferromagnetic"}, "notes_on_the_results": {"notes": ["With 2% less and more volume (steps of 0.02 in ln V), and the shape and atoms relaxed, in the same magnetic order, the pressure changes by +4.05 and −3.66 GPa, which is a bulk modulus of 193 GPa. Each 1% of volume changes a by 0.29% and c by 0.42%.", "The r²SCAN+U gap changes by +18 meV when squeezed and by −22 meV when stretched, so dE/d ln V is −1.00 eV and dE/dP is 5.2 meV per GPa.", "The least direct gap changes by +8 meV when squeezed and by −8 meV when stretched, so its dE/d ln V is −0.40 eV and its dE/dP is 2.1 meV per GPa.", "The integral of the spin density's size, which is 0.14 μB per atom, changes by −0.47% when squeezed and by +0.47% when stretched, so d ln m/d ln V is 0.23. The net moment doesn't change.", "A slope of under 1 eV in the volume is within the method's error, so even its sign is unsure."]}, "run_times": {"this_property": ["r²SCAN+U relaxation in a fixed cell, 5 runs (30 atoms, 144 k-points, spin-polarised): from 19 s (5 steps) to 75 s (7 steps) on 16 vCPUs, summing to 2.7 min.", "r²SCAN+U single point with band energies, 3 runs (30 atoms, 144 k-points, spin-polarised): from 10 s (bands at 17 k-points) to 23 s (bands at 16 k-points) on 16 vCPUs, summing to 53 s.", "Together these used 57 vCPU-minutes."]}}